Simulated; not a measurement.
{"property": "capture of carriers at a defect's level", "host": "monoclinic HfO₂", "formula": "HfO2", "space_group": "P2_1/c", "defect": "Ti on a site of Hf next to Zr on a site of Hf", "symbol": "Ti_Hf–Zr_Hf", "level": "(-1/-2)", "series": ["Capture at the levels of Ti_Hf–Zr_Hf in monoclinic HfO₂", "Capture at the (-1/-2) level of Ti_Hf in monoclinic HfO₂, alone and with a neighbouring defect", "Capture at the (-1/-2) level of Zr_Hf in monoclinic HfO₂, alone and with a neighbouring defect"], "method": "Every value is calculated by DFT, and not measured, in our plane-wave PAW DFT code. Each is under its method's name: the screened hybrid HSE06; DD-r²SCAN, which is r²SCAN with a share of 1/ε∞ = 0.22 of unscreened exact exchange; the middle-range hybrid HISS; or plain r²SCAN, whose gap is too narrow. The cell has 144 sites, on r²SCAN's lattice, with one mean-value k-point and smooth cutoffs centred on 510 eV (HSE06 and HISS) and 540 eV (DD-r²SCAN and r²SCAN). Each charge's start came from a search of many sites, shapes and spins in r²SCAN and HSE06, on an earlier build. HSE06 relaxed those starts. To find two states that a downhill path joins, one charge's structure is then given the other charge and relaxed. Each method relaxed both states at those spins, and followed each along the line through the minima, with closed shells kept unpolarised. Lower electronic states were searched for at both minima's structures, and not at the other points. The points take a looser SCF tolerance than the default, which moved a test's energy by under 0.2 meV. Where the carrier leaves its orbital on the defect, the difference of the two curves is extended as a straight line. Levels have Kumagai and Oba's correction (Phys. Rev. B 89, 195205), and count from that method's own band edges. The ions beyond the cell are added, as a second vibration that a point charge displaces, to the relaxation energies, Huang–Rhys factors, light, barriers and cross-sections. Cross-sections follow Alkauskas, Yan and Van de Walle (Phys. Rev. B 90, 075202), on each method's anharmonic curves. All take HSE06's electron–phonon coupling with the bands within 26 meV of the edge, uncorrected for the cell's charge, and a point charge's Sommerfeld factor at HSE06's harmonic mean mass. That analysis is by our own code. There is no spin–orbit coupling, dispersion term, vibrational entropy or narrowing of the gap by vibrations.", "lab_check": {"result": "This kind missed most of the marks that were set before it was compared with measurements. Only its levels passed. The figures are HSE06's, mostly for Si, Ge and GaN, and no gate oxide or silicon nitride was checked.", "levels": "Passed in HSE06 and DD-r²SCAN, and missed in the other two. 55 of 57 were found, and missed by 0.13 eV on average (10% of the gap), and by up to 0.67. DD-r²SCAN's missed by 0.13, HISS's by 0.18 and r²SCAN's by 0.28. Differences within a host missed by 0.14 eV, which is 90% of their mean size, though those over 0.2 eV had the right sign in 93% of pairs. The only three in oxides (Ga₂O₃ and ZnO) were all about 0.4 eV too shallow (34 to 71% of their depth). HSE06's gaps of GaN and AlN are 8% too narrow, and the other hybrids' 5 to 16% too wide. Oxides' gaps may be further off.", "relaxation_energies": "Missed. 20 were too large by 0.17 eV on average (53% of the measured mean), as an offset and not a factor, and the other hybrids' were larger still. In GaN about 0.07 eV of that comes from how the measured ones are defined. Changes within a host were good to 28%, and those over 0.1 eV had the right sign in 96% of pairs. Ten phonon energies were 37% too low, largely as they leave out the ions beyond the cell.", "light": "Missed. All 16 energies were too low, by 0.45 eV on average (17%; DD-r²SCAN's missed by 12% and HISS's by 11%) and by up to 1.3 in ZnO, though changes over 0.2 eV within a host all had the right sign. Ten widths in GaN were within 11% on average, but their order was unreliable.", "cross_sections": "Missed badly. 30 of 44 got a value. The 16 that release under three times their relaxation energy were off by a median factor of 10, and by up to 10⁵. The other 14 were off by a median factor of about 6,000, and by up to 10¹⁰ or more, nearly all too low, as were all 7 at attractive centres.", "barriers": "Missed. The cross-sections' own had a value for only 11, which missed by 0.02 eV on average, or as much as their size. Of the 16 classical barriers on the curves, 8 were under 0.1 eV, and the rest were 0.12 to 2.3 eV. So a high barrier or a small cross-section here doesn't show that the real capture is slow."}, "known_error": "A random sample, of 69 levels of 25 defects, was repeated in HSE06 in a cell about twice as large, at one k-point. In gaps over 2 eV the levels moved by 0.3% of the gap on average, the relaxation energies by 1.5% of their mean and the barriers by 5% of theirs. In narrower gaps those were 1.3%, 7% and 27%, the last mostly in a few cases. Cross-sections typically moved under twofold, but at worst by over 10⁵ (in Ge). By the later, fuller set of those repeats, about one in nine distances between the minima, and one in seven Huang–Rhys factors, moved by 10% or more. Searching 26 crossings in all coordinates changed their barriers by about 20% of their mean, and lowered 5 by over 0.1 eV. In a small cell, VASP's HSE06 repeated 172 sums of the two relaxation energies to 0.3% of their mean in the wider gaps, and to 0.5% in the narrower. In one more it ended in another electronic state, and was 55% higher. A barrier that rests on an extended curve is rough. Searching 61 defects again, with three times the random moves, found a lower state at 7 of their 183 stable charges (4%).", "definitions": "Q is the mass-weighted distance along the straight line from the higher charge's minimum (x = 0) to the lower's (x = 1). A charge's relaxation energy is its energy at the other's structure above its own minimum. Its phonon energy is from the cell's curvature along Q about that minimum, and its Huang–Rhys factor counts the phonons in its relaxation. A barrier on the curves is the least classical energy at which the two states meet, with the carrier at its band's edge. Tunnelling or a crossing off the line can make a real activation energy far lower, and a repulsive centre's field adds to it. Marcus's is (released − λ)²/4λ, for the mean relaxation energy λ, where the two are within twofold. A capture is inverted if it releases more than the final charge's relaxation energy. Light's energies are vertical ones, between the level and that band's edge. They're given where they lie in the gap and both charges keep the carrier on the defect, and don't show that it glows. A width is at half height, for a Gaussian. It takes one vibration along the line for all those in the cell, and so is narrower than they would give wherever soft and stiff ones both take part. A cross-section is for direct capture by many phonons alone, into one final structure, and is the coefficient over √(3kT/m), with the density-of-states mass. It leaves out capture through excited or hydrogen-like states, other vibrations, Auger capture and light, so a real one can be far larger. The carrier is taken to be in its band, though many oxides trap holes by themselves. A host's atom between the sites, with an empty site beside it, has sometimes just swung aside by about 1 Å, with its bonds whole. A small v is a vacancy.", "notes_with_values_in_HSE06_unless_they_name_another_method": ["In this host HSE06 traps a hole with no defect, about 0.11 eV from its band's edge. So a defect binds one only by as much as its level is deeper than that."], "band_gap_eV": {"HSE06": 5.72, "DD-r²SCAN": 6.58, "HISS": 6.58, "r²SCAN": 4.59}, "level_above_valence_band_eV": {"HSE06": 5.28, "DD-r²SCAN": 5.64, "HISS": 5.84, "r²SCAN": 4.4}, "distance_between_the_minima_u½Å": {"HSE06": 1.38, "DD-r²SCAN": 1.4, "HISS": 1.42, "r²SCAN": 1.21}, "longest_move_of_an_atom_Å": {"HSE06": 0.12, "DD-r²SCAN": 0.11, "HISS": 0.12, "r²SCAN": 0.09}, "part_of_each_relaxation_energy_from_ions_beyond_the_cell_eV": 0.28, "states": [{"charge": -1, "net_spin_μB": 1, "structure_in_HSE06": "One Ti lies on a 7-fold site of Hf, with 7 O at 2.02 to 2.32 Å. One Zr lies on a 7-fold site of Hf, with 7 O at 2.03 to 2.29 Å. Those two atoms are 3.85 Å apart.", "relaxation_energy_eV": {"HSE06": 0.91, "DD-r²SCAN": 0.97, "HISS": 1.04, "r²SCAN": 0.72}, "phonon_energy_meV": {"HSE06": 54, "DD-r²SCAN": 56, "HISS": 58, "r²SCAN": 50}, "Huang_Rhys_factor": {"HSE06": 15.0, "DD-r²SCAN": 16.0, "HISS": 17.0, "r²SCAN": 12.0}}, {"charge": -2, "net_spin_μB": 2, "structure_in_HSE06": "One Ti lies on a 7-fold site of Hf, with 7 O at 2.14 to 2.34 Å. One Zr lies on a 7-fold site of Hf, with 7 O at 1.96 to 2.31 Å. Those two atoms are 3.90 Å apart.", "relaxation_is_a_rough_one_from_an_extended_curve_in": "r²SCAN", "relaxation_energy_eV": {"HSE06": 0.8, "DD-r²SCAN": 0.89, "HISS": 0.99, "r²SCAN": 0.59}, "phonon_energy_meV": {"HSE06": 49, "DD-r²SCAN": 51, "HISS": 54, "r²SCAN": 43}, "Huang_Rhys_factor": {"HSE06": 14.0, "DD-r²SCAN": 15.0, "HISS": 17.0, "r²SCAN": 10.0}}], "electron_capture": {"reaction": "Ti_Hf–Zr_Hf(-1) + e⁻ → Ti_Hf–Zr_Hf(-2)", "centre": "repulsive", "energy_released_eV": {"HSE06": 0.44, "DD-r²SCAN": 0.94, "HISS": 0.73, "r²SCAN": 0.18}, "barrier_rests_on_an_extended_curve_in": "DD-r²SCAN", "barrier_on_the_curves_eV": {"HSE06": 0.05, "DD-r²SCAN": 0.0, "HISS": 0.02, "r²SCAN": 0.08}, "Marcus's_barrier_eV": {"HSE06": 0.05, "DD-r²SCAN": 0.0, "HISS": 0.02, "r²SCAN": 0.08}, "emitted_light_eV": {"DD-r²SCAN": 0.05}, "absorbed_light_that_frees_the_carrier_eV": {"HSE06": 1.35, "DD-r²SCAN": 1.91, "HISS": 1.78, "r²SCAN": 0.9}, "direct_multiphonon_cross_section_at_300_K_cm²": {"HSE06": 5.2e-17, "DD-r²SCAN": 2.6e-16, "HISS": 1.3e-16, "r²SCAN": 1.4e-17}, "its_range_among_the_hybrids_in_decades": 0.7, "in_HSE06": {"coupling_eV_per_u½Å": 0.072, "coupling_taken_at": "Ti_Hf–Zr_Hf(-2)", "Sommerfeld_factor_at_300_K": 0.009, "coefficient_at_300_K_cm³_per_s": 4.9e-10, "cross_section_cm²": {"150 K": 1.2e-17, "450 K": 1.1e-16}, "its_activation_energy_near_300_K_eV": 0.05}}, "hole_capture": {"reaction": "Ti_Hf–Zr_Hf(-2) + h⁺ → Ti_Hf–Zr_Hf(-1)", "centre": "attractive", "energy_released_eV": {"HSE06": 5.28, "DD-r²SCAN": 5.64, "HISS": 5.84, "r²SCAN": 4.4}, "barrier_rests_on_an_extended_curve_in": "HSE06, DD-r²SCAN, HISS and r²SCAN", "barrier_on_the_curves_eV": {"HSE06": "over 2.5", "DD-r²SCAN": "over 2.5", "HISS": "over 2.5", "r²SCAN": "over 2.5"}, "Marcus's_barrier_eV": {"HSE06": "over 2.5", "DD-r²SCAN": "over 2.5", "HISS": "over 2.5", "r²SCAN": "over 2.5"}, "emitted_light_eV": {"HSE06": 4.37, "DD-r²SCAN": 4.67, "HISS": 4.8, "r²SCAN": 3.69}, "its_width_at_0_K_eV": {"HSE06": 0.56, "DD-r²SCAN": 0.58, "HISS": 0.6, "r²SCAN": 0.51}, "absorbed_light_that_frees_the_carrier_eV": {"DD-r²SCAN": 6.53}, "doubts_on_the_cross_section": "In HSE06 the capture releases over three times its relaxation energy, where one vibration gives far too little, and other routes usually take over. An attractive centre often captures much faster through its hydrogen-like states.", "direct_multiphonon_cross_section_at_300_K_cm²": {"HSE06": "under 1e-24", "DD-r²SCAN": "under 1e-24", "HISS": "under 1e-24", "r²SCAN": "under 1e-24"}, "in_HSE06": {"coupling_eV_per_u½Å": 0.02, "coupling_taken_at": "Ti_Hf–Zr_Hf(-1)", "Sommerfeld_factor_at_300_K": 30.0}}, "agreement_between_methods": {"the_level_lies": {"in the gap's upper half": "HSE06, DD-r²SCAN, HISS and r²SCAN"}, "the_lower_barrier_on_the_curves_is": {"the electron's": "HSE06, DD-r²SCAN, HISS and r²SCAN"}, "the_electron's_capture_is": {"not inverted": "HSE06, HISS and r²SCAN", "inverted": "DD-r²SCAN"}, "the_hole's_capture_is": {"inverted": "HSE06, DD-r²SCAN, HISS and r²SCAN"}, "range_of_λ_among_the_hybrids_as_percent_of_its_mean": 17}, "atoms_in_HSE06": {"orbital_that_takes_the_carrier": "By Löwdin's projections at x = 0.5 and one k-point, which can make like atoms differ, it has 80% on Ti1 (mostly d), and 1% on the half of the atoms that is furthest from the defect.", "bonds_and_near_distances_that_change_most_Å_from_-1_to_-2": ["O4–Ti1 2.053 → 2.171", "O1–Ti1 2.022 → 2.137", "O2–Ti1 2.039 → 2.135", "O7–Ti1 2.183 → 2.253", "O1–Zr1 2.027 → 1.963", "O8–Hf1 2.211 → 2.147"], "columns": "atom | place at x = 0, in Å from the defect's middle | move to x = 1, in Å | moments at x = 0 and 1, in μB | Bader charges likewise", "nearest_atoms": ["Ti1 | 1.42 -1.28 -0.24 | 0.07 -0.01 0.01 | 0.87 1.57 | 2.10 1.67", "Zr1 | -1.42 1.28 0.24 | 0.01 0.00 0.01 | 0.01 0.03 | 2.72 2.69", "O1 | 0.27 0.20 0.54 | -0.03 0.07 0.01 | 0.01 0.03 | -1.33 -1.34", "O2 | -0.28 -2.39 -0.49 | -0.04 -0.01 -0.01 | 0.02 0.02 | -1.34 -1.35", "O3 | -0.28 2.82 -0.48 | -0.02 0.03 0.01 | 0.00 0.00 | -1.36 -1.36", "O4 | 0.72 -0.65 -2.07 | -0.03 0.04 -0.06 | 0.00 0.02 | -1.34 -1.35", "O5 | -0.70 1.96 2.14 | -0.01 0.01 0.03 | 0.00 0.00 | -1.36 -1.36", "O6 | -2.12 -0.18 -1.17 | -0.01 0.01 0.00 | 0.00 0.00 | -1.41 -1.41", "O7 | 3.03 -0.17 -1.20 | 0.09 0.03 -0.06 | 0.01 0.03 | -1.40 -1.42", "O8 | 2.08 -2.76 1.22 | 0.04 -0.07 0.06 | 0.01 0.03 | -1.40 -1.41", "O9 | -3.02 2.42 1.22 | -0.01 0.01 0.01 | 0.00 0.00 | -1.41 -1.41", "O10 | 2.53 -2.85 -1.41 | 0.04 -0.05 -0.01 | 0.01 0.02 | -1.40 -1.40", "O11 | -2.56 -0.26 1.45 | -0.01 0.00 0.00 | 0.00 0.00 | -1.41 -1.41", "O12 | -2.59 2.34 -1.41 | -0.01 0.01 -0.01 | 0.00 0.00 | -1.41 -1.41", "Hf1 | 1.01 -4.29 2.40 | 0.01 0.00 0.00 | 0.00 0.01 | 2.77 2.77"]}, "curves_in_HSE06": {"columns": "x | Q in u½Å | the cell's energy in eV above its own minimum, of Ti_Hf–Zr_Hf(-1) | of Ti_Hf–Zr_Hf(-2). Brackets mark a point that the curve leaves out, as one charge's electrons are changing their state there or before it, and a dash one that wasn't obtained.", "points": ["-1.90 | -2.63 | 2.590 | –", "-1.41 | -1.95 | 1.408 | –", "-0.94 | -1.30 | 0.609 | –", "-0.46 | -0.64 | 0.146 | (0.872)", "0.00 | 0.00 | 0.000 | 0.517", "0.25 | 0.35 | 0.041 | 0.300", "0.50 | 0.69 | 0.161 | 0.136", "0.75 | 1.04 | 0.358 | 0.034", "1.00 | 1.38 | 0.628 | 0.000", "1.51 | 2.08 | 1.392 | 0.142", "2.04 | 2.83 | (2.493) | 0.598", "2.60 | 3.60 | – | 1.396", "3.19 | 4.42 | – | 2.594"]}, "host_crystal": {"primitive_cell_Å": ["5.1136 0.0000 -0.0068", "0.0000 5.1816 0.0000", "-0.8647 0.0000 5.2237"], "supercell_matrix": [[-1, 2, -1], [1, 2, 1], [2, -1, -1]], "nearest_image_Å": 12.4, "means_over_directions_in_r²SCAN": {"optical_permittivity": 4.55, "static_permittivity": 17.6, "mean_longitudinal_optical_phonon_meV": 83}, "masses_of_one_band_and_valley_in_HSE06": {"electron": {"density_of_states": 1.6, "harmonic_mean": 1.3}, "hole": {"density_of_states": 3.1, "harmonic_mean": 2.7}}}, "run_times": ["HSE06 relaxation and search for lower electronic states in our DFT code, 3 runs (144 atoms): 40 to 63 s each on one H100.", "HSE06 in our DFT code: both charges' relaxations, the points of both curves, and the searches for lower electronic states (144 atoms): 389 s on one H100.", "HSE06 relaxation of the perfect supercell, and band edges in the primitive cell, in our DFT code (144 atoms): 19 s on one H200.", "HSE06 electron–phonon couplings with the band edges in our DFT code (144 atoms): 247 s on one H100.", "DD-r²SCAN in our DFT code: both charges' relaxations, the points of both curves, and the searches for lower electronic states (144 atoms): 484 s on one H100.", "DD-r²SCAN relaxation of the perfect supercell, and band edges in the primitive cell, in our DFT code (144 atoms): 17 s on one H200.", "HISS in our DFT code: both charges' relaxations, the points of both curves, and the searches for lower electronic states (144 atoms): 420 s on one H100.", "HISS relaxation of the perfect supercell, and band edges in the primitive cell, in our DFT code (144 atoms): 49 s on one H200.", "r²SCAN in our DFT code: both charges' relaxations, the points of both curves, and the searches for lower electronic states (144 atoms): 1,952 s on 32 vCPUs (AMD EPYC 9755).", "r²SCAN relaxation of the perfect supercell, and band edges in the primitive cell, in our DFT code (144 atoms): 20 s on 32 vCPUs (AMD EPYC)."]}